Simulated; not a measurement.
{"formula": "MgMnO2", "space_group": "R-3m", "property": "lattice thermal conductivity", "of": {"temperature_K": 600}, "method": {"name": "the phonons' Boltzmann equation with three-phonon, four-phonon and isotope scattering but none by spins, and wave-like tunnelling between branches, on forces from r²SCAN+U", "program": "The DFT code, phono3py 4.13 and FourPhonon 1.3, with our own scripts for the force constants", "known_error": "In our test of r²SCAN near 300 K on 7 crystals with such strongly damped phonons, it was typically a factor of 1.4 from the measured value, and mostly too low. None of those was a metal or a magnet, or held hydrogen."}, "notes": ["The crystal is taken as perfectly ordered, and any mixing of its elements on one kind of site, as in a solid solution, would usually lower the conductivity, and greatly if their masses differ widely.", "The conductivity is a mean over directions, for the perfect lattice as it is at 0 K, whether or not that survives to this temperature.", "The force constants were fitted to the forces in 40 randomly displaced supercells, with Born charges found by perturbation theory with PBEsol+U, on the crystal as relaxed in that, with a U of 3.9 eV on Mn.", "The strongest bonds set the cubic forces' share, which says little of a loosely held atom.", "The carriers' medians are weighted by the heat that each mode carries, and that of the free path needn't be the product of the other two. These medians follow whichever modes still carry the heat, so more scattering can raise them.", "Branches are counted from the lowest at each wavevector.", "The phonons' mesh has 3,249 wavevectors, and a listed mode's share of the heat is that of all its equivalent wavevectors together. The modes nearest Γ also stand for the longer waves that the mesh misses, so their shares, and those of the lowest frequencies, depend on the mesh. The four-phonon rates are sampled at random, so the lifetime and share of a mode that is scattered mostly that way can be far off.", "Tunnelling between branches is in the conductivity, and is left out of the shares of the heat and of the medians.", "The heat capacity and the diffusivity too are the vibrations' alone.", "Wavevectors q are in the reciprocal axes of the conventional cell.", "The remaining notes are on the crystal's structure and ground state.", "In our tests on oxides of divalent Mn or Ni, the gap in r²SCAN with a U was mostly too narrow, by up to 1.8 eV.", "r²SCAN+U can choose the wrong magnetic order, or give one to a crystal that really has none."], "caution": "Some of these results are doubtful; see the notes after them.", "values": {"conductivity_W_per_m_K": 6.5, "conductivity_by_axis_W_per_m_K": {"a": 6.9, "b": 6.9, "c": 5.7}, "isotopically_pure_conductivity_W_per_m_K": 6.5, "conductivity_in_100_nm_grains_W_per_m_K": 5.2, "conductivity_by_axis_within_one_100_nm_grain_W_per_m_K": {"a": 5.8, "b": 5.8, "c": 4.1}, "frequency_below_which_heat_is_carried_in_100_nm_grains_cm-1": {"50%": 151, "90%": 366}, "percent_of_heat_by_the_lowest_three_branches_in_100_nm_grains": 63, "lattice_thermal_diffusivity_mm2_per_s": 1.7, "isochoric_heat_capacity_MJ_per_m3_K": 3.85, "heat_carriers": {"median_free_path_nm": 8.8, "median_speed_km_per_s": 4.2, "median_lifetime_ps": 2.1, "percent_of_heat_capacity_that_carries_half_the_heat": 1.3}, "frequency_below_which_heat_is_carried_cm-1": {"50%": 120, "90%": 346}, "percent_of_heat_by_frequency_cm-1": {"0 to 50": 11, "50 to 100": 30, "100 to 150": 19, "150 to 200": 7, "200 to 250": 9, "250 to 300": 9, "300 to 350": 5, "350 to 400": 4, "400 to 450": 3, "over 450": 2}, "percent_of_heat_by_branch": {"1": 11, "2": 31, "3": 28, "4": 9, "5": 8, "6": 2, "7 to 12": 11}, "modes_that_carry_the_most_heat": [{"branch": 3, "at": "q = (1/19, 0, 0)", "equivalent_wavevectors": 6, "frequency_cm-1": 53, "speed_km_per_s": 7.9, "lifetime_ps": 14, "percent_of_heat": 4.6}, {"branch": 3, "at": "q = (0, 0, 1/3)", "equivalent_wavevectors": 2, "frequency_cm-1": 62, "speed_km_per_s": 8.3, "lifetime_ps": 28, "percent_of_heat": 4.4}, {"branch": 2, "at": "q = (0, 1/19, 1/3)", "equivalent_wavevectors": 6, "frequency_cm-1": 48, "speed_km_per_s": 4.8, "lifetime_ps": 27, "percent_of_heat": 3.2}, {"branch": 2, "at": "q = (1/19, 0, 1/3)", "equivalent_wavevectors": 6, "frequency_cm-1": 48, "speed_km_per_s": 4.7, "lifetime_ps": 27, "percent_of_heat": 3.0}, {"branch": 3, "at": "q = (0, 1/19, 1/3)", "equivalent_wavevectors": 6, "frequency_cm-1": 80, "speed_km_per_s": 7.8, "lifetime_ps": 7.2, "percent_of_heat": 2.2}, {"branch": 2, "at": "q = (1/19, 1/19, 0)", "equivalent_wavevectors": 6, "frequency_cm-1": 57, "speed_km_per_s": 4.8, "lifetime_ps": 21, "percent_of_heat": 2.0}, {"branch": 2, "at": "q = (1/19, 0, 0)", "equivalent_wavevectors": 6, "frequency_cm-1": 31, "speed_km_per_s": 4.7, "lifetime_ps": 15, "percent_of_heat": 1.7}, {"branch": 2, "at": "q = (1/19, 1/19, 2/3)", "equivalent_wavevectors": 12, "frequency_cm-1": 88, "speed_km_per_s": 4.3, "lifetime_ps": 11, "percent_of_heat": 1.5}], "heat_capacity_weighted_anharmonic_linewidth_percent_of_frequency": 5.1, "cubic_forces_at_classical_thermal_displacements_percent_of_harmonic": 21, "four_phonon_percent_of_heat_carrying_phonons_scattering": 16, "tunnelling_percent_of_conductivity": 8}, "structure": {"cell": {"a": 3.049, "c": 15.12}, "sites": [["Mg", "3a", 0, 0, 0], ["Mn", "3b", 0, 0, 0.5], ["O", "6c", 0, 0, 0.2553]], "relaxed_in": "r²SCAN+U (U = 1.7 eV on Mn)", "starting_structure": "a calculated one from the Alexandria database"}, "ground_state": {"method": "r²SCAN+U", "program": "dft", "energy_above_hull_meV_per_atom": 18, "magnetic_order": "antiferromagnetic"}, "notes_on_the_results": {"notes": ["The forces are those of the antiferromagnetic state that was calculated, at 0 K. Its spins then have less symmetry than the crystal, so the fit averages the force constants over their domains, and misses the harmonic forces by 3.1%. Heat that the spins carry is left out, and so is their scattering of phonons. That scattering would lower the lattice's part, above all where the spins are disordered. In our test at 300 K, MnF₂, MnO and MnTe, and NiO and Fe₂O₃ with a U, came out at 0.7 to 1.4 times their measured conductivities, but Cr₂O₃ at 3.4 times.", "The conductivity would be 20% higher without four-phonon scattering, and 1% lower in the relaxation-time approximation.", "Our own correction for the longest sound waves, which phono3py's mesh samples poorly, gives 9% of the conductivity.", "The grains' walls are taken to scatter every phonon. The conductivity in grains includes 0.55 W/(m K) of tunnelling, which was calculated again with the walls' scattering added to the modes' widths. The values by axis within one grain include tunnelling.", "Tunnelling isn't calculated again for the mean values without four-phonon scattering and with one isotope of each element, but is held at 0.54 W/(m K).", "By the fitted force constants, the lowest optical mode at Γ is 181 cm⁻¹, moving the atoms mostly perpendicular to c, with 49% of its kinetic energy on Mn, 35% on Mg and 16% on O; and the lowest mode of the waves that double the cell, at q = (0, 0, 3/2), is 114 cm⁻¹, moving the atoms mostly perpendicular to c, with 94% of its kinetic energy on Mn. A mode can be low because its atoms are heavy, so these shares needn't show which atom is held most loosely.", "At 600 K its phonons are strongly damped. Heat then also shifts their frequencies, which is left out, and can change the value by a third or more.", "A separate calculation of its harmonic spectrum, by frozen waves, found no imaginary mode at its own wavevectors.", "The remaining notes are on the crystal's structure and ground state.", "A non-collinear magnetic order, of which none was calculated, is likely to be lower.", "In its magnetic order, a distortion shifts atoms by up to 0.03 Å, which is averaged out in the structure that is given."]}, "run_times": {"this_property": ["Drawing of randomly displaced supercells: 2 s on 4 vCPUs (AMD EPYC).", "r²SCAN+U single point, 44 runs (spin-polarised): from 9 s (64 atoms, 3 k-points) to 40 s (80 atoms, 4 k-points) on 16 vCPUs, summing to 12 min.", "PBEsol+U single point (16 atoms, 60 k-points, spin-polarised): 11 s on 4 vCPUs (AMD EPYC).", "PBEsol+U single point (16 atoms, 216 k-points, spin-polarised): 9 s on 16 vCPUs (AMD EPYC).", "PBEsol+U relaxation (16 atoms, 60 k-points, spin-polarised, 5 steps): 7 s on 16 vCPUs (Intel Xeon).", "PBEsol+U single point with band energies, 2 runs (16 atoms, 216 k-points, spin-polarised): 10 s (bands at 5 k-points) and 15 s (bands at 120 k-points) on 16 vCPUs (AMD EPYC).", "PBEsol+U DFPT permittivity and Born charges with their ground state (16 atoms, 90 k-points, further k-points of its own for the field's response, spin-polarised): 31 s on 16 vCPUs (AMD EPYC).", "phono3py and FourPhonon, phonon Boltzmann transport with three-phonon scattering and randomly sampled four-phonon processes, after a fit of force constants to given forces (4 atoms, 3,249 three-phonon q-points): 2.0 min on 16 vCPUs (Intel Xeon).", "Together these used 4.1 vCPU-hours."]}}